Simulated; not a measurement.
{"formula": "BaMgIrAl2", "space_group": "P4/mmm", "property": "magnetic moments under pressure", "method": {"name": "r²SCAN, from cells of slightly less and more volume with the shape and atoms relaxed, at 0 K", "program": "dft", "known_error": "In our tests of r²SCAN on three strongly magnetic metals, the net moment's fall with pressure was within 12% of the measured one in two of them, but three times too small in YFe₂, and in 29 crystals whose d ln m/d ln V was 1 or more, another meta-GGA found no magnetic order in half, and typically differed by a factor of two in the rest."}, "notes": ["The values leave out spin–orbit coupling."], "caution": "The crystal's structure or ground state is in some doubt; see the notes after the results.", "values": {"log_moment_slope_with_log_volume": 3.47, "hydrostatic_bulk_modulus_GPa": 70.9}, "structure": {"cell": {"a": 4.826, "c": 5.095}, "sites": [["Ba", "1a", 0, 0, 0], ["Mg", "1c", 0.5, 0.5, 0], ["Ir", "1d", 0.5, 0.5, 0.5], ["Al", "2e", 0, 0.5, 0.5]], "relaxed_in": "r²SCAN", "starting_structure": "a calculated one from the Alexandria database"}, "ground_state": {"method": "r²SCAN", "program": "dft", "energy_above_hull_meV_per_atom": 23, "magnetic_order": "ferromagnetic"}, "notes_on_the_results": {"notes": ["With 2% less and more volume (steps of 0.02 in ln V), and the shape and atoms relaxed, in the same magnetic order, the pressure changes by +1.47 and −1.36 GPa, which is a bulk modulus of 70.9 GPa. Each 1% of volume changes a by 0.30% and c by 0.40%.", "The integral of the spin density's size, which is 0.15 μB per atom, changes by −7.98% when squeezed and by +5.90% when stretched, so d ln m/d ln V is 3.47. The net moment changes by −0.049 and +0.035 μB per formula unit.", "The remaining notes are on the crystal's structure and ground state.", "DFT often gives a metal weak moments that the real one lacks, so this one's may not be real."]}, "run_times": {"this_property": ["r²SCAN relaxation in a fixed cell, 5 runs (5 atoms, 700 k-points, spin-polarised, 1 step): 6 to 18 s each on 16 vCPUs (Intel Xeon), summing to 53 s."]}}